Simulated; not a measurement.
{"formula": "Na3Bi2VSe6", "space_group": "C2/m", "property": "band gap", "method": {"name": "HSE06, without phonons or spin–orbit coupling, but for the values that name the coupling", "program": "dft", "known_error": "In our tests on 44 magnetic insulators of 3d metals, HSE06 missed the measured gap, mostly an edge of absorption, by 0.7 eV on average, and was usually too wide."}, "notes": ["The least direct gap is taken within one spin.", "HSE06 can open a false gap in a magnetic chalcogenide, pnictide or intermetallic compound of V, Cr, Fe, Co or Ni that is really a metal, or make a real gap far too wide: in one of our tests three times the measured one.", "That is with the moments along c, and is only an estimate, since a magnet's band edges may be other states in the two methods.", "Coordinates of k are in the reciprocal axes of the conventional cell.", "The remaining notes are on the crystal's structure and ground state.", "r²SCAN+rVV10 can choose the wrong magnetic order, or give one to a crystal that really has none."], "caution": "The crystal's structure or ground state is in some doubt; see the notes after the results.", "values": {"band_gap_eV": 1.39, "gap_type": "indirect", "valence_top_at": "zone-boundary point k = (0, 1, 0)", "conduction_bottom_at": "zone-boundary point k = (0.5, 0.5, −0.5)", "least_direct_gap_eV": 1.46, "least_direct_gap_at": "zone-boundary point k = (0, 1, 0)", "band_gap_with_spin_orbit_eV": 1.33}, "structure": {"cell": {"a": 7.04, "b": 12.201, "c": 7.254, "beta": 108.97}, "sites": [["Na", "2a", 0, 0, 0], ["Na", "4g", 0, 0.3231, 0], ["Bi", "4h", 0, 0.1656, 0.5], ["V", "2d", 0, 0.5, 0.5], ["Se", "4i", 0.277, 0, 0.7273], ["Se", "8j", 0.2285, 0.3479, 0.7284]], "relaxed_in": "r²SCAN+rVV10", "starting_structure": "a calculated one from the Alexandria database"}, "ground_state": {"method": "r²SCAN+rVV10", "program": "dft", "energy_above_hull_meV_per_atom": 26, "band_gap_eV": 0.27, "band_gap_with_spin_orbit_eV": 0.21, "magnetic_order": "ferromagnetic"}, "notes_on_the_results": {"notes": ["Both edges belong to the majority spin.", "The gap with spin–orbit coupling is HSE06's, less the 0.06 eV that the coupling takes from the gap in r²SCAN+rVV10 on this structure.", "The coupling changes the ground state's gap by at most a third, and on average narrows its direct gaps by under a third of the least one, so the bands are taken not to be inverted by it.", "The remaining notes are on the crystal's structure and ground state.", "A distortion to a lower symmetry strains the crystal by up to 0.2% and shifts atoms by up to 0.02 Å, which is averaged out in the structure that is given."]}, "run_times": {"this_property": ["HSE06 single point with band energies (12 atoms, 3×3×3 k-mesh, bands at 12 k-points, spin-polarised): 58 s on 16 vCPUs (AMD EPYC)."]}}